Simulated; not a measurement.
{"formula": "SrLaPt4", "space_group": "F-43m", "property": "orbital make-up of the electronic states", "method": {"name": "r²SCAN, with Löwdin's projections of the states", "program": "our DFT code", "known_error": "In our tests on 61 crystals, our DFT code and VASP agreed within 0.05 eV on a centre and 1 point on a share nine times in ten, but another choice of orbitals often changes a share by 10 to 60% of itself, and typically moves a centre by 0.1 eV, or by 0.3 for an early metal's d and 0.7 for a metal's p."}, "notes": ["Our DFT code projects the states on free atoms' orbitals, made orthogonal by Löwdin's method, and our own script averages over energy, so counts and shares are approximate.", "A shell's centre is the mean energy of the middle 80% of its filled states, over all its element's atoms, and its marks are the means around their 10% and 90% points. Its count includes its share of the bonds, so a formally empty shell has one too.", "Energies are from the Fermi level, and states are counted down to −12 eV, or −17 for La 5d. A shell may have gaps between its marks, so its centre is a mean and needn't be a level. Weight in a distant band can pull a mark far out, and the centre too.", "Densities of states are of both spins, and are converged to about 5%, except beside narrow peaks and in dips. Those at the Fermi level are averaged over about 0.1 eV, so beside a steep edge they take in its tail.", "The rest of the states lies in shells that aren't named, such as most elements' outer s, or in no orbital, as between the atoms. Most metals' empty p shells aren't projected on, so their neighbours' counts and shares take in part of that weight.", "The empty d shell of Sr is projected on for the shares, and not for the counts.", "The d shells of Sr and La are wide enough to take in part of the neighbours' states, so their weight in the filled states and at the Fermi level can be too high.", "The f shell of La is empty in the free atom, so its count is mixed in from other states, and its weight in the filled states and at the Fermi level depends much on the projection.", "These states are calculated without spin–orbit coupling, which would split Pt 5d."], "values": {"filled_shells": {"La 5d": {"electrons_per_atom": 2.3, "centre_eV": -3.14, "lower_mark_eV": -5.6, "upper_mark_eV": -0.3}, "La 4f": {"electrons_per_atom": 0.2, "centre_eV": -2.51, "lower_mark_eV": -4.7, "upper_mark_eV": -0.4}, "Pt 5d": {"electrons_per_atom": 9.0, "centre_eV": -3.31, "lower_mark_eV": -5.2, "upper_mark_eV": -1.4}}, "states_at_the_fermi_level_per_eV_per_atom": 0.75, "mean_states_per_eV_per_atom_in_ranges_from_the_fermi_level": {"−1.5 to 0 eV": 0.55, "−0.3 to 0 eV": 0.82, "0 to 0.3 eV": 0.48, "0 to 1.5 eV": 0.46}, "shares_at_the_fermi_level_percent": {"Pt 5d": 48, "La 5d": 15, "Sr 4d": 7, "La 4f": 2, "the rest": 29}, "states_at_the_fermi_level_per_eV_per_atom_of_its_element": {"Sr 4d": 0.31, "La 5d": 0.66, "La 4f": 0.084, "Pt 5d": 0.54}}, "structure": {"cell": {"a": 7.817}, "sites": [["Sr", "4a", 0, 0, 0], ["La", "4c", 0.25, 0.25, 0.25], ["Pt", "16e", 0.6252, 0.6252, 0.6252]], "relaxed_in": "r²SCAN", "starting_structure": "a calculated one from the Alexandria database"}, "ground_state": {"method": "r²SCAN", "program": "our DFT code", "energy_above_hull_meV_per_atom": 0, "magnetic_order": "none"}, "notes_on_the_results": {"notes": ["Within 1.5 eV of the Fermi level the density of states, per eV and atom and averaged over about 0.1 eV, is highest (1.32) at the lower end of that range. Within 1.5 eV of the Fermi level it is lowest (0.18) at +0.45 eV."]}, "run_times": {"this_property": ["Our DFT code, r²SCAN single point with density of states, 2 runs (6 atoms, 8×8×8 k-mesh, 15×15×15 k-mesh for the density of states): 34 to 40 s each on 4 vCPUs (AMD EPYC).", "Of these, the runs added for the analysis of the shells (methods run: r²SCAN) used 2.7 vCPU-minutes.", "Of these, the runs added for the analysis of the Fermi level (methods run: r²SCAN) used 2.3 vCPU-minutes.", "A calculation may also rest on runs that weren't added for it."]}}